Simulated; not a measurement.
{"formula": "Ni3InTe2", "space_group": "I4/mmm", "property": "electric field gradients and quadrupole couplings", "method": {"name": "r²SCAN", "program": "our DFT code", "known_error": "In our tests on 74 crystals, none a known magnet or with a U, 83 quadrupole couplings lay typically 10% from the measured ones, but small ones can be far off, and in four salts with nearly degenerate d orbitals Fe's Mössbauer splittings were mostly 1.6 to 3 times too large."}, "notes": ["The gradients are for atoms at rest. Vzz is the tensor's principal value of largest size. A coupling is the size of eQVzz/h, for the isotope's tabulated quadrupole moment Q (Stone, IAEA, INDC(NDS)-0833, 2021). A site's number counts its element's sites in the structure's order.", "Spin–orbit coupling is left out, which can move the gradients at and beside In and Te. In our tests it moved some heavy elements' by next to nothing, and Bi's in Bi₂Se₃ by over half.", "The gradients are those of the magnetic state, whose order, uneven filling of the orbitals or slight distortion can give a site a gradient or an asymmetry that the structure's symmetry forbids. Where it makes a site's atoms differ, the largest is given. An NQR line leaves out the hyperfine field of that order, which would split it."], "caution": "Some of these results are doubtful; see the notes after them.", "values": {"sites": {"Ni1": {"Vzz_1e21_V_per_m2": -0.28, "asymmetry": 0.0, "isotope": "61Ni", "quadrupole_coupling_size_MHz": 1.11, "highest_NQR_line_MHz": 0.553}, "Ni2": {"Vzz_1e21_V_per_m2": -1.67, "asymmetry": 0.0, "isotope": "61Ni", "quadrupole_coupling_size_MHz": 6.54, "highest_NQR_line_MHz": 3.27}, "In": {"Vzz_1e21_V_per_m2": 28.6, "asymmetry": 0.0, "Vzz_axis": "along c", "isotope": "115In", "quadrupole_coupling_size_MHz": 535, "highest_NQR_line_MHz": 89.1}, "Te": {"Vzz_1e21_V_per_m2": -1.25, "asymmetry": 0.0}}}, "structure": {"cell": {"a": 3.767, "c": 16.502}, "sites": [["Ni", "2a", 0, 0, 0], ["Ni", "4d", 0, 0.5, 0.25], ["In", "2b", 0, 0, 0.5], ["Te", "4e", 0, 0, 0.1504]], "relaxed_in": "r²SCAN", "starting_structure": "a calculated one from the Alexandria database"}, "ground_state": {"method": "r²SCAN", "program": "our DFT code", "energy_above_hull_meV_per_atom": 91, "magnetic_order": "ferromagnetic", "kind_of_order_is_decided_in_this_method": false}, "notes_on_the_results": {"notes": ["By Löwdin's projections, In's p orbital along the axis of Vzz holds 0.36 electrons, and the two across it 0.73 each on average. These counts move charge from anions to cations, so they compare only between sites with like neighbours, and to about 0.03 electron. In our tests such counts followed large changes of a gradient, but not always those of about 10%.", "The gradient at Ni1 and Ni2 is less sure than the known error says. In our repeats of gradients over 0.3 × 10²¹ V/m² that passed our other checks, our DFT code's and VASP's sizes differed by over a quarter at 17 of 48 sites of Ni and 12 of 44 of Ir, against 4% of all others.", "At Ni1, Ni2 and Te, a coarser mesh of k-points may change the gradient by up to a quarter, or by 0.04 × 10²¹ V/m² where it is small.", "The remaining notes are on the crystal's structure and ground state.", "The magnetic order is undecided, since the lowest states are too close to rank with confidence. DFT often gives a metal weak moments that the real one lacks, so this one's may not be real."]}, "run_times": {"this_property": ["Our DFT code, r²SCAN single point with electric field gradients, 2 runs (6 atoms, spin-polarised): 38 s (1,600 k-points) and 54 s (3,456 k-points) on 16 vCPUs (AMD EPYC).", "Our DFT code, r²SCAN single point (6 atoms, 784 k-points, spin-polarised): 75 s on 4 vCPUs (AMD EPYC).", "Together these used 30 vCPU-minutes."]}}